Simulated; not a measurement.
{"formula": "VWMo", "space_group": "Cm", "property": "optical response and colour of a metal", "method": {"name": "r²SCAN", "program": "dft", "known_error": "In our tests on 21 metals, its reflectance near 633 nm missed the measured one by 4 percentage points in the median, but by 19 to 28 in copper, TiN and AuAl₂, and in an earlier test by 38 in VN."}, "notes": ["The spectrum is that of independent particles, without local fields or spin–orbit coupling. The free electrons' damping isn't calculated, but taken as 0.1 eV. The transitions between bands are smeared by 0.1 eV, and their lifetimes, which would smooth peaks and dips, are left out.", "A reflectance is a flat surface's at normal incidence, and the colour is that of its mirror reflection in daylight. They and ε are means over polarisations. The film is free-standing and has that mean ε, and the sunlight is AM1.5G. The sphere is far smaller than the wavelength, and a value for a range is a mean over photon energy.", "The lowest plasmon is taken as the first energy at which ε₁ rises through zero with an ε₂ under 2, or under 5 if that zero is sharp. The strongest peak of energy loss can lie far higher. Over 8 eV ε₁ often grazes zero, so the plasmon can be many eV wide, and another zero could have counted. Its energy hasn't been tested against measurement."], "caution": "The crystal's structure or ground state is in some doubt; see the notes after the results.", "values": {"unscreened_plasma_energy_of_free_electrons_eV": 6.54, "least_unscreened_plasma_energy_over_polarisations_eV": 6.33, "polarisation_of_plasmon_and_onset": "none, as they are those of the mean ε", "lowest_plasmon_eV": 11.16, "interband_onset_eV": null, "reflectance_percent": {"450 nm": 58, "550 nm": 56, "633 nm": 58, "650 nm": 59}, "permittivity_at_633_nm": {"ε1": -0.56, "ε2": 26}, "interband_ε2": {"0.5 eV": 59, "0.75 eV": 48, "1 eV": 40, "1.25 eV": 38, "1.5 eV": 31, "2 eV": 25, "3 eV": 21, "5 eV": 21}, "plasmonic_quality_−ε1/ε2_at_633_nm": 0.02, "colour_CIELAB": {"L*": 80, "a*": 1, "b*": -1, "C*": 1}, "sunlight_absorbed_by_an_opaque_piece_percent": 35, "daylight_through_a_10_nm_film_percent": 17, "width_of_hyperbolic_range_eV": 0.0, "absorption_of_a_small_sphere_in_water_um2_per_um3": {"400 to 700 nm": 10, "700 to 1350 nm": 3.9}, "mean_interband_ε2_from_800_to_2500_nm": 42}, "structure": {"cell": {"a": 9.299, "b": 4.372, "c": 5.363, "beta": 125.01}, "sites": [["V", "2a", 0, 0, 0], ["V", "2a", 0.3344, 0, 0.5052], ["W", "2a", 0.0028, 0, 0.5068], ["W", "2a", 0.668, 0, 0.0041], ["Mo", "2a", 0.3368, 0, 0.0063], ["Mo", "2a", 0.6695, 0, 0.5016]], "relaxed_in": "r²SCAN", "starting_structure": "a calculated one from the Alexandria database"}, "ground_state": {"method": "r²SCAN", "program": "dft", "energy_above_hull_meV_per_atom": 7, "magnetic_order": "none"}, "notes_on_the_results": {"notes": ["The free electrons' plasma energy is 6.54 eV (6.7 along c, 6.5 perpendicular to the bc plane and 6.3 along b). The mean ε₁ first rises through zero at 2.01 eV, but with an ε₂ of 26 that is too damped to count as a plasmon. The lowest zero that is sharp, or has little loss, is the plasmon at 11.16 eV.", "The mean ε₂ of the transitions between bands is already over 1 at 0.3 eV, the lowest energy that is looked at, so no onset is given. A clear window, in which it stays under 1 just above the plasmon, is looked for only where the plasmon lies under 5 eV.", "The absorption of a small sphere of it in water has no strong, clear peak between 0.5 and 5 eV, but rises to 24 μm² per μm³ by 5 eV. The sphere's plasmon needs ε₁ near −3.5 and a small ε₂.", "From 3.01 eV to 3.20 eV, ε₁ is negative for one polarisation and positive for another, and that is the widest of several such stretches. But to count as hyperbolic it has to be larger in size than ε₂ in both, and no such range is 0.05 eV wide. Within that stretch it comes nearest at 3.07 eV, where ε is −0.44 + 21i along b and 0.44 + 21i at 9° from c.", "The remaining notes are on the crystal's structure and ground state.", "Another structure of this formula, one from OQMD in space group I4mm, lies 7 meV per atom below the crystal."]}, "run_times": {"this_property": ["r²SCAN single point with independent-particle optics (6 atoms, 640 k-points, 320-point k-mesh for the optics, 101 bands, k·p interpolation between the k-points): 2.5 min on 4 vCPUs (Intel Xeon)."]}}